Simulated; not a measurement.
{"formula": "TiS2", "space_group": "P-3m1", "property": "Bader charges", "method": {"name": "r²SCAN+rVV10, with Bader's analysis of the density", "program": "our DFT code", "known_error": "In our tests on over 100 crystals, our DFT code's and VASP's mean charges of an element differed by 0.01 e in the median, and by about 0.3 e at most, in perchlorates, where our DFT code's match a calculation with all the electrons."}, "notes": ["A Bader charge is not an oxidation state: in a salt it's usually smaller, and in an alloy it also counts how the atoms share the space.", "Our own script averages the atoms' charges, and gives any maximum of the density on a bond between two like atoms of a non-metal or metalloid to those atoms."], "caution": "The crystal's structure or ground state is in some doubt; see the notes after the results.", "values": {"mean_charges_e": {"Ti": 1.86, "S": -0.93}, "mean_basin_volumes_Å3": {"Ti": 8.6, "S": 24.6}}, "structure": {"cell": {"a": 3.411, "c": 5.74}, "sites": [["Ti", "1a", 0, 0, 0], ["S", "2d", "1/3", "2/3", 0.2448]], "relaxed_in": "r²SCAN+rVV10", "starting_structure": "a measured one from the Crystallography Open Database"}, "ground_state": {"method": "r²SCAN+rVV10", "program": "our DFT code", "energy_above_hull_meV_per_atom": 0, "magnetic_order": "none"}, "notes_on_the_results": {"notes": ["The remaining notes are on the crystal's structure and ground state.", "In r²SCAN+rVV10, a gap as narrow as this crystal's is often half the real one, or less."]}, "run_times": {"this_property": ["Our DFT code, r²SCAN+rVV10 single point with Bader charges (3 atoms, 847 k-points): 5 s on 4 vCPUs (AMD EPYC)."]}}